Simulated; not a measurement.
{"formula": "Ag7AsS6", "space_group": "P2_13", "property": "relaxed structure and ground state", "method": {"name": "RPBE", "program": "dft", "in_general": "The crystal is relaxed with density functional theory in a plane-wave PAW code, using RPBE, a GGA functional, with spin. DFT starts from a learned potential's guess (PET-MAD or PET-OMat) where that lies near the starting structure, and from the starting structure too where the guess goes far. A few collinear magnetic orders are tried wherever a moment survives, and the relaxation keeps the starting symmetry unless such an order lowers it. All this is at 0 K, for perfectly ordered crystals, without zero-point energy, spin–orbit coupling, a Hubbard U or long-range dispersion forces."}, "structure": {"cell": {"a": 10.902}, "sites": [["Ag", "4a", 0.3608, 0.3608, 0.3608], ["Ag", "12b", 0.0236, 0.2774, 0.0047], ["Ag", "12b", 0.0679, 0.8872, 0.7411], ["As", "4a", 0.7409, 0.7409, 0.7409], ["S", "4a", 0.2323, 0.2323, 0.2323], ["S", "4a", 0.4901, 0.4901, 0.4901], ["S", "4a", 0.8607, 0.8607, 0.8607], ["S", "12b", 0.1385, 0.1207, 0.8711]], "relaxed_in": "RPBE", "starting_structure": "a measured one from the Crystallography Open Database", "before_relaxation": {"space_group": "P2_13", "cell": {"a": 10.475}, "sites": [["Ag", "4a", 0.354, 0.354, 0.354], ["Ag", "12b", 0.009, 0.2733, 0.0185], ["Ag", "12b", 0.0746, 0.9034, 0.7349], ["As", "4a", 0.7527, 0.7527, 0.7527], ["S", "4a", 0.2202, 0.2202, 0.2202], ["S", "4a", 0.4868, 0.4868, 0.4868], ["S", "4a", 0.8736, 0.8736, 0.8736], ["S", "12b", 0.1234, 0.1279, 0.8575]]}}, "values": {"volume_Å3_per_atom": 23.14, "density_g_per_cm3": 5.24, "formation_energy_eV_per_atom": -0.05, "band_gap_eV": 0.63, "least_direct_gap_eV": 0.63, "magnetic_order": "none"}, "measured": ["Measured at an unlisted temperature: a = 10.475 Å (Pertlik, Journal of Solid State Chemistry, 1994; COD 9012202). The relaxed volume is 12.7% larger. In the measured cell, the relaxed fractional coordinates put every atom within 0.24 Å of its measured place."], "notes_on_the_results": {"notes": ["Relaxed Ag₇AsS₆: space group P2_13, 56 atoms in the primitive cell, 23.14 Å³ per atom, 5.24 g/cm³", "Neighbours: Ag1 has 2 S at 2.43 and 2.44 Å (180° apart) and 3 Ag at 3.10 Å. Ag2 has 3 S (1 at 2.54, 1 at 2.57 and 1 at 2.58 Å) and 2 Ag at 3.10 and 3.14 Å [AgS₃, with angles of 102, 125 and 131°]. Ag3 has 4 S (2 at 2.54 to 2.62 and 2 at 2.98 to 3.01 Å, the nearest two 134° apart) and 3 Ag (2 at 3.10 and 1 at 3.14 Å) [AgS₄, with angles of 95, 103, 116 and 134°]. As has 4 S (3 at 2.22 and 1 at 2.26 Å) [AsS₄ tetrahedron]. S1 has 4 Ag (1 at 2.43 and 3 at 2.54 Å). S2 has 7 Ag (1 at 2.44, 3 at 2.54 and 3 at 2.98 Å). S3 has 1 As at 2.26 Å and 3 Ag at 2.62 Å. S4 has 1 As at 2.22 Å and 3 Ag (1 at 2.57, 1 at 2.58 and 1 at 3.01 Å).", "Formation energy: −0.050 eV per atom, from fcc Ag (space group Fm-3m), grey As (space group R-3m) and orthorhombic S₈ (space group Fddd).", "Magnetism: no moments survive from a start with parallel spins.", "Band gap (RPBE): 0.63 eV, direct, at Γ."]}, "run_times": {"this_calculation": ["The learned potential PET-MAD, first guess at the structure, which DFT may not use (56 atoms): 13 s on 4 vCPUs (AMD EPYC).", "RPBE single point, 2 runs (56 atoms): 20 s (32 k-points) and 47 s (3×3×3 k-mesh, spin-polarised) on 16 vCPUs (AMD EPYC).", "RPBE relaxation (56 atoms, 3×3×3 k-mesh, 8 steps): 1.7 min on 16 vCPUs (Intel Xeon).", "RPBE single point with band energies, 2 runs (56 atoms, 3×3×3 k-mesh): 24 s (bands at 3 k-points) and 1.8 min (bands at 31 k-points) on 16 vCPUs (AMD EPYC).", "Together these used 81 vCPU-minutes."]}}